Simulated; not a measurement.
{"formula": "NbNiB2", "space_group": "Pnma", "property": "shifts of the vibrations at Γ with pressure", "method": {"name": "harmonic modes at Γ, from force constants by perturbation theory in r²SCAN, in cells with 2% less and more volume, with the shape and atoms relaxed", "program": "The DFT code, with our own scripts for the modes and their slopes", "known_error": "In our only test on a metal, Sb, the slope was nearly twice the measured one, while in 14 insulators without moments, half of 62 measured slopes, all under 10 cm⁻¹ per GPa, were met within 0.4."}, "notes": ["A Grüneisen parameter is −d ln ν/d ln V, and a slope is that times the frequency over the bulk modulus, both at zero pressure and 0 K.", "In our tests, two codes' Grüneisen parameters differed by up to 0.15 for lines above 170 cm⁻¹, and mostly by up to 0.4 for those from 90 to 150, and none under 90 was compared. For a line near 90 cm⁻¹ that pressure softens fast, they were −5.9 and −4.4.", "In our tests on 20 non-magnetic metals in r²SCAN, 1.5 times the k-points along each axis changed the highest line's Grüneisen parameter by 3% or less in 18, and by 10 and 14% in the other two.", "The k-points can move a metal's low modes far: in our tests a denser mesh raised one by half in one metal, and made a large imaginary one real in another."], "caution": "Some of these results are doubtful; see the notes after them.", "values": {"highest_mode_slope_cm-1_per_GPa": 4.2, "highest_mode_gruneisen_parameter": 1.6, "least_gruneisen_parameter_of_modes_from_50_cm-1": 1.29, "modes": [{"frequency_cm-1": 142, "symmetry": "Ag", "allowed_in": "Raman", "gruneisen_parameter": 1.9, "slope_cm-1_per_GPa": 0.9, "kinetic_energy_and_motion": "Nb 58%, Ni 36%"}, {"frequency_cm-1": 145, "symmetry": "B1u", "allowed_in": "infrared", "gruneisen_parameter": 1.9, "slope_cm-1_per_GPa": 1.0, "kinetic_energy_and_motion": "Nb 79%"}, {"frequency_cm-1": 176, "symmetry": "Au", "allowed_in": "neither Raman nor infrared", "gruneisen_parameter": 1.49, "slope_cm-1_per_GPa": 0.9, "kinetic_energy_and_motion": "Nb 64%, Ni 32%"}, {"frequency_cm-1": 180, "symmetry": "B2g", "allowed_in": "Raman", "gruneisen_parameter": 1.86, "slope_cm-1_per_GPa": 1.2, "kinetic_energy_and_motion": "Nb 88%"}, {"frequency_cm-1": 187, "symmetry": "B3u", "allowed_in": "infrared", "gruneisen_parameter": 2.05, "slope_cm-1_per_GPa": 1.4, "kinetic_energy_and_motion": "Nb 69%, Ni 30%"}, {"frequency_cm-1": 189, "symmetry": "Au", "allowed_in": "neither Raman nor infrared", "gruneisen_parameter": 1.83, "slope_cm-1_per_GPa": 1.2, "kinetic_energy_and_motion": "Ni 66%, Nb 34%"}, {"frequency_cm-1": 192, "symmetry": "B1g", "allowed_in": "Raman", "gruneisen_parameter": 1.61, "slope_cm-1_per_GPa": 1.1, "kinetic_energy_and_motion": "Nb 78%, Ni 19%"}, {"frequency_cm-1": 209, "symmetry": "B3g", "allowed_in": "Raman", "gruneisen_parameter": 1.8, "slope_cm-1_per_GPa": 1.3, "kinetic_energy_and_motion": "Nb 77%, Ni 21%"}, {"frequency_cm-1": 209, "symmetry": "Ag", "allowed_in": "Raman", "gruneisen_parameter": 1.29, "slope_cm-1_per_GPa": 0.9, "kinetic_energy_and_motion": "Nb 90%"}, {"frequency_cm-1": 214, "symmetry": "B2u", "allowed_in": "infrared", "gruneisen_parameter": 1.78, "slope_cm-1_per_GPa": 1.3, "kinetic_energy_and_motion": "Ni 63%, Nb 37%"}, {"frequency_cm-1": 221, "symmetry": "B3u", "allowed_in": "infrared", "gruneisen_parameter": 1.95, "slope_cm-1_per_GPa": 1.5, "kinetic_energy_and_motion": "Ni 69%, Nb 29%"}, {"frequency_cm-1": 228, "symmetry": "B1u", "allowed_in": "infrared", "gruneisen_parameter": 1.7, "slope_cm-1_per_GPa": 1.4, "kinetic_energy_and_motion": "Ni 60%, Nb 37%"}, {"frequency_cm-1": 235, "symmetry": "B2g", "allowed_in": "Raman", "gruneisen_parameter": 1.86, "slope_cm-1_per_GPa": 1.5, "kinetic_energy_and_motion": "Nb 74%, Ni 26%"}, {"frequency_cm-1": 252, "symmetry": "Ag", "allowed_in": "Raman", "gruneisen_parameter": 1.96, "slope_cm-1_per_GPa": 1.7, "kinetic_energy_and_motion": "Ni 57%, Nb 41%"}, {"frequency_cm-1": 253, "symmetry": "B1g", "allowed_in": "Raman", "gruneisen_parameter": 1.91, "slope_cm-1_per_GPa": 1.7, "kinetic_energy_and_motion": "Ni 80%, Nb 20%"}, {"frequency_cm-1": 257, "symmetry": "B3g", "allowed_in": "Raman", "gruneisen_parameter": 1.72, "slope_cm-1_per_GPa": 1.6, "kinetic_energy_and_motion": "Ni 78%, Nb 22%"}, {"frequency_cm-1": 264, "symmetry": "B1u", "allowed_in": "infrared", "gruneisen_parameter": 2.11, "slope_cm-1_per_GPa": 2.0, "kinetic_energy_and_motion": "Ni 77%, Nb 21%"}, {"frequency_cm-1": 266, "symmetry": "B2g", "allowed_in": "Raman", "gruneisen_parameter": 1.84, "slope_cm-1_per_GPa": 1.7, "kinetic_energy_and_motion": "Ni 70%, Nb 27%"}, {"frequency_cm-1": 273, "symmetry": "B3u", "allowed_in": "infrared", "gruneisen_parameter": 1.86, "slope_cm-1_per_GPa": 1.8, "kinetic_energy_and_motion": "Ni 54%, Nb 44%"}, {"frequency_cm-1": 299, "symmetry": "Ag", "allowed_in": "Raman", "gruneisen_parameter": 1.65, "slope_cm-1_per_GPa": 1.7, "kinetic_energy_and_motion": "Ni 90%"}, {"frequency_cm-1": 308, "symmetry": "B2g", "allowed_in": "Raman", "gruneisen_parameter": 1.7, "slope_cm-1_per_GPa": 1.8, "kinetic_energy_and_motion": "Ni 90%"}, {"frequency_cm-1": 419, "symmetry": "Au", "allowed_in": "neither Raman nor infrared", "gruneisen_parameter": 1.59, "slope_cm-1_per_GPa": 2.3, "kinetic_energy_and_motion": "B 96%"}, {"frequency_cm-1": 425, "symmetry": "B1g", "allowed_in": "Raman", "gruneisen_parameter": 1.52, "slope_cm-1_per_GPa": 2.3, "kinetic_energy_and_motion": "B 97%"}, {"frequency_cm-1": 431, "symmetry": "B3g", "allowed_in": "Raman", "gruneisen_parameter": 1.5, "slope_cm-1_per_GPa": 2.3, "kinetic_energy_and_motion": "B 99%"}, {"frequency_cm-1": 442, "symmetry": "B2u", "allowed_in": "infrared", "gruneisen_parameter": 1.56, "slope_cm-1_per_GPa": 2.4, "kinetic_energy_and_motion": "B 87%"}, {"frequency_cm-1": 487, "symmetry": "B1u", "allowed_in": "infrared", "gruneisen_parameter": 1.92, "slope_cm-1_per_GPa": 3.3, "kinetic_energy_and_motion": "B 87%"}, {"frequency_cm-1": 496, "symmetry": "Ag", "allowed_in": "Raman", "gruneisen_parameter": 1.91, "slope_cm-1_per_GPa": 3.3, "kinetic_energy_and_motion": "B 88%"}, {"frequency_cm-1": 507, "symmetry": "B3u", "allowed_in": "infrared", "gruneisen_parameter": 1.68, "slope_cm-1_per_GPa": 3.0, "kinetic_energy_and_motion": "B 97%"}, {"frequency_cm-1": 535, "symmetry": "B2g", "allowed_in": "Raman", "gruneisen_parameter": 1.67, "slope_cm-1_per_GPa": 3.1, "kinetic_energy_and_motion": "B 97%"}, {"frequency_cm-1": 535, "symmetry": "B2g", "allowed_in": "Raman", "gruneisen_parameter": 1.46, "slope_cm-1_per_GPa": 2.7, "kinetic_energy_and_motion": "B 100%"}, {"frequency_cm-1": 541, "symmetry": "Ag", "allowed_in": "Raman", "gruneisen_parameter": 1.47, "slope_cm-1_per_GPa": 2.8, "kinetic_energy_and_motion": "B 98%"}, {"frequency_cm-1": 544, "symmetry": "B3u", "allowed_in": "infrared", "gruneisen_parameter": 1.61, "slope_cm-1_per_GPa": 3.1, "kinetic_energy_and_motion": "B 92%"}, {"frequency_cm-1": 547, "symmetry": "B1u", "allowed_in": "infrared", "gruneisen_parameter": 1.61, "slope_cm-1_per_GPa": 3.1, "kinetic_energy_and_motion": "B 93%"}, {"frequency_cm-1": 579, "symmetry": "Ag", "allowed_in": "Raman", "gruneisen_parameter": 1.54, "slope_cm-1_per_GPa": 3.1, "kinetic_energy_and_motion": "B 94%"}, {"frequency_cm-1": 582, "symmetry": "B2g", "allowed_in": "Raman", "gruneisen_parameter": 1.48, "slope_cm-1_per_GPa": 3.0, "kinetic_energy_and_motion": "B 97%"}, {"frequency_cm-1": 583, "symmetry": "B3u", "allowed_in": "infrared", "gruneisen_parameter": 1.43, "slope_cm-1_per_GPa": 2.9, "kinetic_energy_and_motion": "B 97%"}, {"frequency_cm-1": 614, "symmetry": "B1u", "allowed_in": "infrared", "gruneisen_parameter": 1.3, "slope_cm-1_per_GPa": 2.8, "kinetic_energy_and_motion": "B 98%"}, {"frequency_cm-1": 689, "symmetry": "B3u", "allowed_in": "infrared", "gruneisen_parameter": 1.5, "slope_cm-1_per_GPa": 3.6, "kinetic_energy_and_motion": "B 96%"}, {"frequency_cm-1": 700, "symmetry": "B1u", "allowed_in": "infrared", "gruneisen_parameter": 1.43, "slope_cm-1_per_GPa": 3.5, "kinetic_energy_and_motion": "B 98%"}, {"frequency_cm-1": 706, "symmetry": "Ag", "allowed_in": "Raman", "gruneisen_parameter": 1.47, "slope_cm-1_per_GPa": 3.6, "kinetic_energy_and_motion": "B 97%"}, {"frequency_cm-1": 707, "symmetry": "B2g", "allowed_in": "Raman", "gruneisen_parameter": 1.46, "slope_cm-1_per_GPa": 3.6, "kinetic_energy_and_motion": "B 98%"}, {"frequency_cm-1": 726, "symmetry": "B3g", "allowed_in": "Raman", "gruneisen_parameter": 1.64, "slope_cm-1_per_GPa": 4.2, "kinetic_energy_and_motion": "B 100%; stretches B–B"}, {"frequency_cm-1": 734, "symmetry": "B2u", "allowed_in": "infrared", "gruneisen_parameter": 1.61, "slope_cm-1_per_GPa": 4.2, "kinetic_energy_and_motion": "B 100%; stretches B–B"}, {"frequency_cm-1": 735, "symmetry": "Au", "allowed_in": "neither Raman nor infrared", "gruneisen_parameter": 1.61, "slope_cm-1_per_GPa": 4.2, "kinetic_energy_and_motion": "B 99%; stretches B–B"}, {"frequency_cm-1": 738, "symmetry": "B1g", "allowed_in": "Raman", "gruneisen_parameter": 1.6, "slope_cm-1_per_GPa": 4.2, "kinetic_energy_and_motion": "B 100%; stretches B–B"}], "bulk_modulus_GPa": 285, "percent_change_of_axes_for_1_percent_of_volume": {"a": 0.35, "b": 0.31, "c": 0.33}}, "structure": {"cell": {"a": 5.997, "b": 3.125, "c": 8.159}, "sites": [["Nb", "4c", 0.1321, 0.25, 0.1326], ["Ni", "4c", 0.4997, 0.25, 0.885], ["B", "4c", 0.1724, 0.25, 0.8314], ["B", "4c", 0.2391, 0.25, 0.4233]], "relaxed_in": "r²SCAN", "starting_structure": "a calculated one from the Materials Project"}, "ground_state": {"method": "r²SCAN", "program": "dft", "energy_above_hull_meV_per_atom": 0, "magnetic_order": "none"}, "notes_on_the_results": {"notes": ["If it's really a metal, free electrons largely hide the infrared lines.", "A separate calculation of its harmonic spectrum, by frozen waves, found no imaginary mode at its own wavevectors."]}, "run_times": {"this_property": ["r²SCAN relaxation in a fixed cell, 6 runs (16 atoms, 600 k-points): from 10 s (2 steps) to 57 s (3 steps) on 16 vCPUs, summing to 2.6 min.", "r²SCAN DFPT Γ-point phonons with their ground state, 3 runs (16 atoms, 600 k-points): 45 to 78 min each on 16 vCPUs (Intel Xeon), summing to 2.9 h.", "Together these used 47 vCPU-hours."]}}